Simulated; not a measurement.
{"formula": "KCdMnCl6", "space_group": "C2/c", "property": "refractive index and optical absorption", "method": {"name": "r²SCAN+U+rVV10 by independent particles, moved to HSE06's gap, without excitons, local fields, phonons or spin–orbit coupling", "program": "dft", "known_error": "We have no test on magnets, and in our tests on 54 other crystals with direct gaps over 1.2 eV, it missed the refractive index measured below the gap by 3% on average."}, "notes": ["The onsets share the error of HSE06's gap. In our tests on 44 magnetic insulators of 3d metals, HSE06 missed the measured gap, mostly an edge of absorption, by 0.7 eV on average, and was usually too wide.", "Coordinates of k are in the reciprocal axes of the conventional cell.", "The remaining notes are on the crystal's structure and ground state.", "In our tests on five chlorides and bromides, the gap in r²SCAN with a U was up to 1.5 eV too narrow.", "r²SCAN+U+rVV10 can choose the wrong magnetic order, or give one to a crystal that really has none."], "caution": "Some of these results are doubtful; see the notes after them.", "structure": {"cell": {"a": 6.814, "b": 10.886, "c": 13.305, "beta": 93.53}, "sites": [["K", "4a", 0, 0, 0], ["Cd", "4e", 0, 0.3178, 0.25], ["Mn", "4e", 0, 0.6673, 0.25], ["Cl", "8f", 0.1301, 0.4866, 0.8547], ["Cl", "8f", 0.1676, 0.1876, 0.8507], ["Cl", "8f", 0.2059, 0.1787, 0.3651]], "relaxed_in": "r²SCAN+U+rVV10 (U = 1.7 eV on Mn)", "starting_structure": "a calculated one from the Alexandria database"}, "values": {"refractive_index_at_long_wavelengths": 1.81, "electronic_permittivity": 3.27, "refractive_index_at_589_nm": 1.85, "refractive_index_at_589_nm_by_polarisation": {"at 25° from a": 1.56, "at 29° from c": 1.91, "along b": 2.04}, "birefringence_at_long_wavelengths": 0.195, "birefringence_at_589_nm": 0.473, "abbe_number": null, "onset_of_direct_absorption_at_1_per_μm_eV": 1.98, "onset_above_band_gap_eV": 0.07, "onset_of_direct_absorption_at_10_per_μm_eV": 3.47, "direct_absorption_at_589_nm_per_μm": 2.0, "efficiency_of_an_ideal_solar_cell_0.5_μm_thick_by_direct_absorption_percent": 14.8}, "ground_state": {"method": "r²SCAN+U+rVV10", "program": "dft", "energy_above_hull_meV_per_atom": 42, "magnetic_order": "ferromagnetic", "kind_of_order_is_decided_in_this_method": false}, "notes_on_the_results": {"notes": ["Every transition is moved up by 1.11 eV, which makes the least direct gap 1.95 eV, as in HSE06. The band gap in HSE06 is 1.91 eV, and without phonons nothing is absorbed between the two.", "The transition across r²SCAN+U+rVV10's least direct gap, at a point near k = (0, 0.56, 0), is forbidden or nearly so: its Kane energy 2|p|²/m is under 0.01 eV. The first transition at that point whose mean Kane energy is 1 eV or more lies 2.77 eV higher.", "Some polarisation reaches 1 per μm at 1.96 eV, but from 2.19 to 2.49 eV none does, and only at 5.01 eV do they all. The first polarisation lies along a and the last at 28° from a, 27° apart. In between, the strongest absorption falls back to 0.00 per μm, at 2.32 eV.", "Up to 9 eV, the mean ε₂, smoothed by 0.1 eV, has 5 peaks, of which the lowest in energy and the most prominent are 0.97 at 2.9 eV, 1.4 at 3.6 eV, 2.3 at 4.8 eV and 2.1 at 8.1 eV.", "Light of 589 nm lies above the direct gap, so the index there is the real part of a complex one, which we haven't tested and which can change fast with the wavelength. The mean index rises by 0.1715 from 656 to 486 nm, for an Abbe number of 4.9, which doesn't count, since the crystal absorbs at or near those wavelengths.", "Sunlight (AM1.5G) offers 16.7 mA/cm² above the band gap of 1.91 eV, of which a film 500 nm thick on a mirror, with no reflection at its front, absorbs 10.1. With only the radiative loss of a perfect absorber with that gap, a film's efficiency would be 14.8%. That is as uncertain as the absorption near the edge.", "The shift exceeds the gap that it corrects, so the strength of the absorption near the edge is uncertain. Where that absorption is strong, the index is uncertain too, even at long wavelengths. In a magnet one shift for all transitions is crude, and those within an ion's own shell, which colour many such crystals, are missing.", "A weaker band lies below the main absorption, and the onset at 1 per μm may be either's.", "The remaining notes are on the crystal's structure and ground state.", "The crystal's relaxation began in space group P-31c with 18 atoms in the primitive cell, and didn't keep that symmetry.", "The magnetic order is undecided, since the lowest states are too close to rank with confidence.", "The gap depends on the order: in r²SCAN+U+rVV10 and on the same k-points, another state, with opposed spins and no net moment, has a gap that is 0.06 eV wider."]}, "run_times": {"this_property": ["HSE06 single point with band energies (18 atoms, 18 k-points, bands at 7 k-points, spin-polarised): 73 s on 16 vCPUs (AMD EPYC).", "r²SCAN+U+rVV10 single point with independent-particle optics (18 atoms, 96 k-points, 48-point k-mesh for the optics, 188 bands, k·p interpolation between the k-points, spin-polarised): 2.1 min on 16 vCPUs (Intel Xeon).", "r²SCAN+U+rVV10 single point with independent-particle optics (18 atoms, 96 k-points, 1 k-point for the optics, 38 empty bands, spin-polarised): 3.4 min on 16 vCPUs (Intel Xeon).", "Together these used 1.8 vCPU-hours."]}}